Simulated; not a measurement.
{"formula": "Sm2Fe2O3Se2", "space_group": "I4/mmm", "property": "orbital make-up of the electronic states", "method": {"name": "r²SCAN, with Löwdin's projections of the states", "program": "our DFT code", "known_error": "In our tests on 61 crystals, our DFT code and VASP agreed within 0.05 eV on a centre and 1 point on a share nine times in ten, but another choice of orbitals often changes a share by 10 to 60% of itself, and typically moves a centre by 0.1 eV, or by 0.3 for an early metal's d and 0.7 for a metal's p."}, "notes": ["Our DFT code projects the states on free atoms' orbitals, made orthogonal by Löwdin's method, and our own script averages over energy, so counts and shares are approximate.", "A shell's centre is the mean energy of the middle 80% of its filled states, over all its element's atoms, and its marks are the means around their 10% and 90% points. Its count includes its share of the bonds, so a formally empty shell has one too.", "What a shell has below the lowest energy that is counted, as in the 2s bands of N, O and F, is left out, so its count can be short.", "Energies are from the valence-band top, and states are counted down to −12 eV. A shell may have gaps between its marks, so its centre is a mean and needn't be a level. Weight in a distant band can pull a mark far out, and the centre too.", "The shares of the highest filled and the lowest empty state are means over any states that are degenerate with them. Those within 0.3 eV can differ, since a flatter band nearby can outweigh that state.", "The rest of the states lies in shells that aren't named, such as most elements' outer s, or in no orbital, as between the atoms. Most metals' empty p shells aren't projected on, so their neighbours' counts and shares take in part of that weight.", "The d shell of Sm is wide enough to take in part of the neighbours' states, so its weight in the filled states can be too high.", "These states are calculated without spin–orbit coupling, which would split Se 4p.", "The remaining notes are on the crystal's structure and ground state.", "Sm is calculated as trivalent, with its 4f electrons held in the core, so their moment and levels are left out. Its PAW file is pslibrary's, regenerated with an added f projector that was set by agreement with VASP.", "Sm's empty 4f level may really lie below the conduction band, and narrow the gap.", "r²SCAN can choose the wrong magnetic order, or give one to a crystal that really has none.", "r²SCAN puts the magnetic metals Cr, Fe and Co too low in energy beside many of their compounds, so this crystal's energy above the hull may be too high."], "caution": "The crystal's structure or ground state is in some doubt; see the notes after the results.", "values": {"filled_shells": {"Sm 5d": {"electrons_per_atom": 1.3, "centre_eV": -4.32, "lower_mark_eV": -5.3, "upper_mark_eV": -2.5}, "Fe 3d": {"electrons_per_atom": 6.4, "centre_eV": -3.14, "lower_mark_eV": -5.8, "upper_mark_eV": -0.5}, "O 2p": {"electrons_per_atom": 4.9, "centre_eV": -4.4, "lower_mark_eV": -6.8, "upper_mark_eV": -2.6}, "Se 4p": {"electrons_per_atom": 4.9, "centre_eV": -3.22, "lower_mark_eV": -5.4, "upper_mark_eV": -1.3}}, "shares_within_0.3_eV_of_the_valence_band_top_percent": {"Fe 3d": 91, "Se 4p": 5, "the rest": 3}, "shares_within_0.3_eV_of_the_conduction_band_bottom_percent": {"Fe 3d": 86, "O 2p": 9, "Se 4p": 2, "the rest": 3}, "shares_of_the_highest_filled_state_percent": {"Fe 3d": 96, "Se 4p": 2, "the rest": 1}, "shares_of_the_lowest_empty_state_percent": {"Fe 3d": 80, "O 2p": 11, "Se 4p": 4, "the rest": 5}}, "structure": {"cell": {"a": 3.985, "c": 18.636}, "sites": [["Sm", "4e", 0, 0, 0.1881], ["Fe", "4c", 0, 0.5, 0], ["O", "2a", 0, 0, 0], ["O", "4d", 0, 0.5, 0.25], ["Se", "4e", 0, 0, 0.4014]], "relaxed_in": "r²SCAN", "starting_structure": "a calculated one from the Materials Project"}, "ground_state": {"method": "r²SCAN", "program": "our DFT code", "energy_above_hull_meV_per_atom": 57, "magnetic_order_without_4f_moments": "antiferromagnetic"}, "notes_on_the_results": {"notes": ["The remaining notes are on the crystal's structure and ground state.", "Without a U, the gap in r²SCAN of a compound with moments on an open d shell can be several times too narrow."]}, "run_times": {"this_property": ["Our DFT code, r²SCAN single point with density of states (36 atoms, 4×4×4 k-mesh, 294-point k-mesh for the density of states, spin-polarised): 3.1 min on 16 vCPUs (AMD EPYC)."]}}